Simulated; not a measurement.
{"formula": "CdWSbO6", "space_group": "P4_2nm", "property": "electric field gradients and quadrupole couplings", "method": {"name": "r²SCAN+U (U = 3 eV on W)", "program": "dft", "known_error": "In our tests on 74 crystals, none a known magnet or with a U, 83 quadrupole couplings lay typically 10% from the measured ones, but small ones can be far off, and in four salts with nearly degenerate d orbitals Fe's Mössbauer splittings were mostly 1.6 to 3 times too large."}, "notes": ["The gradients are for atoms at rest. Vzz is the tensor's principal value of largest size. A coupling is the size of eQVzz/h, for the isotope's tabulated quadrupole moment Q (Stone, IAEA, INDC(NDS)-0833, 2021). A site's number counts its element's sites in the structure's order.", "Spin–orbit coupling is left out, which can move the gradients at and beside W and Sb. In our tests it moved some heavy elements' by next to nothing, and Bi's in Bi₂Se₃ by over half.", "We haven't compared a gradient at W with measurement, so the known error doesn't cover it.", "The gradients are those of the magnetic state, whose order, uneven filling of the orbitals or slight distortion can give a site a gradient or an asymmetry that the structure's symmetry forbids. Where it makes a site's atoms differ, the largest is given. An NQR line leaves out the hyperfine field of that order, which would split it.", "The remaining notes are on the crystal's structure and ground state.", "The gap in r²SCAN+U may be too narrow, but a U on Mo or W can also open a gap in a crystal that is really a metal.", "The magnetic orders were compared without spin–orbit coupling, which is strong on W, and can change which is lowest.", "r²SCAN+U can choose the wrong magnetic order, or give one to a crystal that really has none.", "A U can give moments to a compound with one d electron that really has none, as it does the metal SrVO₃, and VO₂, whose ions really pair."], "caution": "Some of these results are doubtful; see the notes after them.", "values": {"sites": {"Cd": {"Vzz_1e21_V_per_m2": -8.73, "asymmetry": 0.57}, "W": {"Vzz_1e21_V_per_m2": -13.8, "asymmetry": 0.48}, "Sb": {"Vzz_1e21_V_per_m2": -11.2, "asymmetry": 0.62, "Vzz_axis": "at right angles to c (towards a neighbouring O)", "isotope": "121Sb", "quadrupole_coupling_size_MHz": 148, "highest_NQR_line_MHz": 41.6}, "O1": {"Vzz_1e21_V_per_m2": 6.79, "asymmetry": 0.67, "isotope": "17O", "quadrupole_coupling_size_MHz": 4.2, "highest_NQR_line_MHz": 1.17}, "O2": {"Vzz_1e21_V_per_m2": 10.7, "asymmetry": 0.65, "isotope": "17O", "quadrupole_coupling_size_MHz": 6.64, "highest_NQR_line_MHz": 1.86}, "O3": {"Vzz_1e21_V_per_m2": 7.41, "asymmetry": 0.82, "isotope": "17O", "quadrupole_coupling_size_MHz": 4.59, "highest_NQR_line_MHz": 1.25}}}, "structure": {"cell": {"a": 4.757, "c": 9.688}, "sites": [["Cd", "2a", 0, 0, 0], ["W", "2a", 0, 0, 0.3355], ["Sb", "2a", 0, 0, 0.666], ["O", "4c", 0.1779, 0.1779, 0.497], ["O", "4c", 0.2102, 0.2102, 0.1809], ["O", "4c", 0.2166, 0.2166, 0.8125]], "relaxed_in": "r²SCAN+U (U = 3 eV on W)", "starting_structure": "a calculated one from the Alexandria database"}, "ground_state": {"method": "r²SCAN+U", "program": "dft", "energy_above_hull_meV_per_atom": 96, "magnetic_order": "antiferromagnetic"}, "notes_on_the_results": {"notes": ["By Löwdin's projections, Sb's p orbital along the axis of Vzz holds 0.58 electrons, and the two across it 0.58 each on average. These counts move charge from anions to cations, so they compare only between sites with like neighbours, and to about 0.03 electron. In our tests an imbalance of under 0.2 electron followed the gradient poorly.", "Where the asymmetry is near 1, Vzz's sign and axis say little.", "The remaining notes are on the crystal's structure and ground state.", "The electrons with a U may settle in several states, and this is the lowest that a search found in this cell."]}, "run_times": {"this_property": ["r²SCAN+U single point with electric field gradients (18 atoms, 192 k-points, spin-polarised): 51 s on 16 vCPUs (Intel Xeon).", "r²SCAN+U single point (18 atoms, 192 k-points, spin-polarised): 61 s on 16 vCPUs (Intel Xeon).", "Together these used 30 vCPU-minutes."]}}